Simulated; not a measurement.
{"reaction": "SnCl3(NHiPr) → SnCl3 + NHiPr", "what": "Loss of NHiPr from trichloro(isopropylamido)tin as a radical, in the gas", "ligands": {"NHiPr": "isopropylamido"}, "about": "Each species is calculated as one uncharged molecule in vacuum, in its lowest form found, whatever its form in a real solid, liquid or vapour. Molecules are chosen to fill series, and some have never been made.", "series": ["Loss of NHiPr from MCl3(NHiPr) as a radical, in the gas", "Loss of X from SnCl3X as a radical, in the gas"], "method": {"program": "The DFT code, in Gaussian basis sets, with all electrons and scalar relativity (X2C).", "structures": "Shapes, conformers and spins were searched with the learned potential OrbMol-v2. The lowest few of each spin were then relaxed in PBE0-D3(BJ), which also gave the harmonic vibrations. That used x2c-TZVPPall on C and H, and the energies' basis on other atoms.", "energies": "Single points on those structures, each with a search for lower electronic states, in x2c-TZVPPall (quadruple zeta from K on) with added diffuse functions, and with no counterpoise correction. Open shells are unrestricted, and so is a singlet where that lowers it. Each species has the spin that is lowest in ωB97M-V, which is the main method. ωB97M(2) is a double hybrid.", "CCSD(T)": "On restricted Hartree–Fock orbitals, in x2c-TZVPPall, plus MP2's change on going to x2c-QZVPPall with added diffuse functions. Hf to Hg instead have cc-pwCVTZ-PP and cc-pwCVQZ-PP, with core potentials. The valence is correlated, with any shells just under it, and the rest is frozen. It isn't extrapolated to a complete basis.", "thermal_terms": "An ideal gas at 1 bar, of rigid rotors with PBE0-D3(BJ)'s unscaled harmonic vibrations. The entropy of modes under about 100 cm⁻¹ is damped by Grimme's formula. Only one conformer counts, so entropies and free energies of floppy molecules are rough. All the methods share these terms, and the spin–orbit shift.", "charges_and_bond_orders": "Intrinsic charges and spin populations come from the DFT code's own form of intrinsic atomic orbitals, and bond orders are Wiberg–Mayer indices in similar orbitals.", "spin_orbit_coupling": "Its shift is that of self-consistent two-component PBE0, in a triple-zeta basis with spin–orbit core potentials on heavy atoms. A light degenerate radical has its first-order lowering instead, and a free F, Cl or Br atom has its hydride's shift plus that lowering (an atom's from the DFT code's built-in PBE atom)."}, "check_against_measurements": "This reaction counts as unchecked, as the check had too few cases like it. On 36 measured main-group bond enthalpies (nearly all to H, halogens or alkyls, and none of them to Ga or In), ωB97M-V is off by a mean of 10 kJ/mol (3.1%), and passes the marks that were set beforehand.", "check_of_the_search": "Of 139 random reactions that were searched again, with 2.5 times the effort and other random starts, 0 of 263 species and 2 of 32 saddles came out over 4 kJ/mol lower. The largest fall in a barrier was 41 kJ/mol (13%). The reaction enthalpies moved by a mean of 0.1 kJ/mol (0.04%). That leaves out 1 whose repeat hadn't ended.", "products_less_reactants": {"enthalpy_at_298_K_kJ_per_mol": {"ωB97M-V": 279.1, "PBE0-D3(BJ)": 264.3, "r²SCAN-D4": 251.0, "ωB97M(2)": 290.2, "CCSD(T)": 287.8}, "agreement": "The 5 values agree on its sign. They span 39 kJ/mol, or 14% of ωB97M-V's.", "its_parts_kJ_per_mol": {"ωB97M-V electronic energy": 290.8, "spin–orbit shift": -0.1, "PBE0-D3(BJ) zero-point energy": -12.9, "heating to 298 K": 1.3}, "PBE0-D3(BJ)_entropy_at_298_K_J_per_mol_K": 194, "ωB97M-V_Gibbs_energy_at_1_bar_kJ_per_mol": {"298 K": 221, "500 K": 180, "700 K": 138}, "D3(BJ)_dispersion's_part_of_PBE0's_value_kJ_per_mol": 18.0}, "the_broken_bond_in_PBE0-D3(BJ)": {"ligand": "NHiPr", "distances_Å": {"Sn–N": 1.995}, "bond_order": 0.87, "relaxed_force_constant_N_per_m": 275, "ligand's_intrinsic_charge_e": -0.26, "ligand's_Bader_charge_e": -0.41, "electronic_energy_to_part_the_unrelaxed_fragments_kJ_per_mol": 280, "their_relaxation_afterwards_kJ_per_mol": {"the rest": -1, "the ligand": -5}}, "ceilings_on_the_rate": {"method": "A rough ceiling, as no path was searched: the equilibrium constant, times the rate at which the two products would rejoin if every collision of hard spheres 5 Å across did so, and at most kT/h. A barrier to rejoining, a change of spin or the need to line up makes the real rate lower, perhaps by powers of ten. It's the forward rate alone, in the high-pressure limit, so a small molecule at a reactor's pressure can be far slower, and a surface far faster. The rates aren't checked against measurements, and an error of 10 kJ/mol changes one 8-fold at 300 °C. The methods share their entropies, whose error can be tenfold too, and isn't in the spread.", "200 °C": {"log10_of_the_rate_per_s": {"ωB97M-V": -10.7, "PBE0-D3(BJ)": -9.1, "r²SCAN-D4": -7.6, "ωB97M(2)": -11.9, "CCSD(T)": -11.7}, "spread_across_methods_in_powers_of_ten": 4.3, "in_ωB97M-V": {"set_by": "the products' parting", "ΔH_kJ_per_mol": 278, "log10_of_the_prefactor_of_exp(−ΔH/RT)_per_s": 19.9}}, "300 °C": {"log10_of_the_rate_per_s": {"ωB97M-V": -5.3, "PBE0-D3(BJ)": -3.9, "r²SCAN-D4": -2.7, "ωB97M(2)": -6.3, "CCSD(T)": -6.1}, "spread_across_methods_in_powers_of_ten": 3.6, "in_ωB97M-V": {"set_by": "the products' parting", "ΔH_kJ_per_mol": 276, "log10_of_the_prefactor_of_exp(−ΔH/RT)_per_s": 19.9}}, "400 °C": {"log10_of_the_rate_per_s": {"ωB97M-V": -1.5, "PBE0-D3(BJ)": -0.4, "r²SCAN-D4": 0.7, "ωB97M(2)": -2.4, "CCSD(T)": -2.2}, "spread_across_methods_in_powers_of_ten": 3.0, "in_ωB97M-V": {"set_by": "the products' parting", "ΔH_kJ_per_mol": 275, "log10_of_the_prefactor_of_exp(−ΔH/RT)_per_s": 19.9}}}, "species": [{"species": "SnCl3(NHiPr)", "name": "trichloro(isopropylamido)tin", "formula": "C3H8Cl3NSn", "spin": "singlet", "starts_relaxed": {"by the learned potential": 24, "by DFT, until clearly higher": 3}, "in_PBE0-D3(BJ)": {"bonds_to_the_centre": [{"ligand": "Cl", "count": 1, "distances_Å": {"Sn–Cl": 2.32}, "bond_order": 0.79, "relaxed_force_constant_N_per_m": 219, "ligand's_intrinsic_charge_e": -0.37}, {"ligand": "Cl", "count": 2, "distances_Å": {"Sn–Cl": 2.302}, "bond_order": 0.83, "relaxed_force_constant_N_per_m": 237, "ligand's_intrinsic_charge_e": -0.35}, {"ligand": "NHiPr", "count": 1, "distances_Å": {"Sn–N": 1.995}, "bond_order": 0.87, "relaxed_force_constant_N_per_m": 275, "ligand's_intrinsic_charge_e": -0.26}], "angles_degrees": {"Cl–Sn–Cl": [106, 108], "Cl–Sn–N": [106, 112, 117]}, "centre's_charge_e": {"intrinsic": 1.34, "Bader": 2.08}, "dipole_moment_D": 3.47, "highest_filled_level_eV": -7.64, "orbital_gap_eV": 5.39, "zero_point_energy_kJ_per_mol": 299.8, "entropy_at_298_K_J_per_mol_K": 466, "strongest_harmonic_infrared_bands_[cm⁻¹,km/mol]": [[392, 98], [487, 55], [1209, 41], [1298, 42], [3122, 50]], "atoms_Å": "Sn 0.000 0.000 0.000; Cl 0.064 -2.307 0.230; Cl 1.421 0.484 -1.745; Cl -2.138 0.595 -0.625; C 2.707 0.287 1.784; C 1.475 0.720 2.552; C 1.043 -0.334 3.559; N 0.415 1.094 1.616; H 3.540 0.106 2.463; H 3.008 1.044 1.058; H 2.526 -0.654 1.250; H 1.726 1.639 3.097; H 0.156 -0.011 4.108; H 0.808 -1.275 3.055; H 1.836 -0.525 4.285; H -0.444 1.343 2.092"}}, {"species": "SnCl3", "name": "tin trichloride", "formula": "Cl3Sn", "spin": "doublet", "⟨S²⟩_in_ωB97M-V": 0.755, "starts_relaxed": {"by the learned potential": 16, "by DFT, until clearly higher": 3}, "in_PBE0-D3(BJ)": {"bonds_to_the_centre": [{"ligand": "Cl", "count": 3, "distances_Å": {"Sn–Cl": 2.331}, "bond_order": 0.89, "relaxed_force_constant_N_per_m": 207, "ligand's_intrinsic_charge_e": -0.33}], "angles_degrees": {"Cl–Sn–Cl": [108]}, "centre's_charge_e": {"intrinsic": 1.0, "Bader": 1.58}, "centre's_intrinsic_spin_population": 0.59, "dipole_moment_D": 1.97, "highest_filled_level_eV": -7.72, "orbital_gap_eV": 2.65, "zero_point_energy_kJ_per_mol": 8.3, "entropy_at_298_K_J_per_mol_K": 348, "strongest_harmonic_infrared_bands_[cm⁻¹,km/mol]": [[118, 6], [345, 10], [366, 146]], "atoms_Å": "Sn 0.000 0.000 0.000; Cl -1.473 1.237 1.317; Cl 0.089 1.012 -2.099; Cl 2.119 0.175 0.958"}}, {"species": "NHiPr", "name": "isopropylaminyl radical", "formula": "C3H8N", "smiles": "CC(C)[NH]", "spin": "doublet", "⟨S²⟩_in_ωB97M-V": 0.754}], "run_times": ["search over shapes, conformers and spins, with the learned potential OrbMol-v2, 3 runs (4 to 16 atoms): 19 to 71 s each on 4 vCPUs (AMD EPYC).", "PBE0-D3(BJ) relaxations and vibrations, in the DFT code (16 atoms): 479 s on 8 vCPUs (AMD EPYC).", "single points in four functionals, with PBE0's charges and bond orders, in the DFT code (16 atoms): 143 s on 8 vCPUs (AMD EPYC).", "PBE0-D3(BJ) relaxations and vibrations, in the DFT code, 2 runs (4 to 12 atoms): 43 to 277 s each on 4 vCPUs (AMD EPYC).", "single points in four functionals, with PBE0's charges and bond orders, in the DFT code, 2 runs (4 to 12 atoms): 46 to 61 s each on 4 vCPUs (AMD EPYC).", "PBE0 single points without and with spin–orbit coupling, in the DFT code (16 atoms): 17 s on 8 vCPUs (AMD EPYC).", "CCSD(T) in a triple-zeta basis, and MP2 in a quadruple-zeta one, in the DFT code (16 atoms): 467 s on 16 vCPUs (AMD EPYC).", "PBE0 single points without and with spin–orbit coupling, in the DFT code, 2 runs (4 to 12 atoms): 42 to 43 s each on 4 vCPUs (AMD EPYC).", "CCSD(T) in a triple-zeta basis, and MP2 in a quadruple-zeta one, in the DFT code, 2 runs (4 to 12 atoms): 57 to 126 s each on 8 vCPUs (AMD EPYC).", "PBE0-D3(BJ) single points of the two unrelaxed fragments, in the DFT code (4 atoms): 10 s on 4 vCPUs (AMD EPYC)."]}